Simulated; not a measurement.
{"formula": "Al1.875Co0.125O3", "space_group": "R-3c", "property": "random alloy", "of": {"alloy": "(Al1-xCox)2O3", "x": 0.062}, "method": {"name": "r²SCAN on a special quasirandom cell of 120 atoms, at 0 K and without the entropy of mixing; the gap is HSE06's without spin–orbit coupling, self-consistent on one k-point, plus what a dense mesh adds in the end members, and with degenerate band edges averaged", "program": "The DFT code, and icet 4.0 for the arrangement", "known_error": "In our tests on eight compounds of Cr, Fe, Co or Ni without moments, HSE06's gap was always wider than the measured one, by 0.5 to 2.3 eV, about as much as it lay above plain r²SCAN's."}, "notes": ["In our tests two codes' mixing energies differed by up to 1.3 meV per atom, which here would be 0.06 eV in the interaction parameter.", "The cell holds only 3 Co atoms, so it is a rough stand-in for a random alloy.", "The distances are means over each shared site's 6 nearest atoms.", "The formation energy is relative to fcc Al, ferromagnetic fcc Co (lower in r²SCAN than its usual form) and O₂ molecules."], "values": {"band_gap_eV": 4.82, "band_gap_with_spin_orbit_eV": 4.82, "gap_type": null, "bowing_at_this_x_eV": null, "end_members_gaps_in_this_structure_eV": {"Al2O3": 8.1, "Co2O3": 3.75}, "mixing_energy_meV_per_atom": 5.6, "interaction_parameter_eV_per_shared_site": 0.239, "formation_energy_eV_per_atom": -3.178, "density_g_per_cm3": 4.14, "volume_Å3_per_atom": 8.5, "volume_above_vegards_law_percent": 0.1, "mean_nearest_neighbour_distances_Å": {"Al–O": 1.91, "Co–O": 1.92}}, "structure": {"cell": {"a": 4.76, "c": 12.996}, "sites": [[{"Al": 0.938, "Co": 0.062}, "12c", 0, 0, 0.1486], ["O", "18e", 0.3062, 0, 0.25]], "relaxed_in": "r²SCAN", "starting_structure": "one between the relaxed Al2O3 and Co2O3, both begun in the structure of Al2O3, which is a measured one from the Crystallography Open Database"}, "ground_state": {"method": "r²SCAN", "program": "dft", "energy_above_hull_meV_per_atom": 6}, "notes_on_the_results": {"notes": ["The valence top has only 10% of its weight at Γ and the conduction bottom has only 8% of its weight at Γ. So the gap is neither direct nor indirect, and may be that of an impurity level within Al2O3's gap.", "The bowing has no value, since a band edge is unlike the end members'. Taken as they stand, the gaps would give 51.60 eV.", "That figure is of the gap at Γ, which is 8.10 eV in Al2O3 and 3.91 in Co2O3.", "The structure is the supercell's average, in Al2O3's symmetry, and the atoms lie up to 0.08 Å from its sites. A learned potential took the relaxation's first steps, and DFT finished it."]}, "run_times": {"this_property": ["r²SCAN single point, 3 runs (10 atoms): from 3 s (100 k-points, spin-polarised) to 6 s (448 k-points) on 4 vCPUs, summing to 14 s.", "r²SCAN relaxation (10 atoms, 100 k-points, 5 steps): 5 s on 4 vCPUs (Intel Xeon 6975P-C).", "r²SCAN single point with band energies, 2 runs (10 atoms, 100 k-points): 2 s (bands at 3 k-points) and 6 s (bands at 101 k-points) on 4 vCPUs (Intel Xeon 6975P-C).", "The learned potential PET-OMat, first guess at the structure, which DFT may not use (10 atoms): 12 s on 4 vCPUs (AMD EPYC).", "r²SCAN single point, 8 runs (10 atoms): from 5 s (4×4×4 k-mesh, light settings) to 17 s (6×6×6 k-mesh, spin-polarised, light settings) on 4 vCPUs (AMD EPYC), summing to 82 s.", "r²SCAN single point (20 atoms, 108 k-points, spin-polarised, light settings): 9 s on 16 vCPUs (AMD EPYC).", "r²SCAN relaxation (10 atoms, 5×5×5 k-mesh, 6 steps): 10 s on 4 vCPUs (AMD EPYC).", "r²SCAN relaxation (120 atoms, 2×2×2 k-mesh, 4 steps): 34 s on 16 vCPUs (AMD EPYC).", "r²SCAN single point with band energies, 4 runs (10 atoms): from 4 s (12 k-points, bands at 3 k-points) to 10 s (5×5×5 k-mesh, bands at 101 k-points) on 4 vCPUs (AMD EPYC), summing to 25 s.", "r²SCAN single point with band energies (120 atoms, 1 k-point, bands at 1 k-point): 11 s on 16 vCPUs (AMD EPYC).", "The learned potential PET-MAD, relaxations of the shaken end members, with the choice of their supercell (120 atoms): 60 s on 4 vCPUs (AMD EPYC).", "HSE06 single point with band energies, 4 runs (10 atoms, bands at 3 k-points): from 8 s (4×4×4 k-mesh) to 26 s (6×6×6 k-mesh) on 16 vCPUs (AMD EPYC), summing to 58 s.", "icet and the learned potential PET-MAD, search for a special quasirandom structure, and its relaxation to start DFT from (120 atoms): 63 s on 4 vCPUs (AMD EPYC).", "r²SCAN+SOC single point with band energies, 2 runs (10 atoms, 12 k-points, bands at 3 k-points): 6 to 9 s each on 4 vCPUs (AMD EPYC).", "HSE06 single point with unfolded bands (120 atoms, 1 k-point, bands at 1 k-point): 5.1 min on 16 vCPUs (AMD EPYC).", "Together these used 2.2 vCPU-hours.", "Its runs, timed or not, include those on its pure end members."]}}